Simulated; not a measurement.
{"formula": "Rb7CuAu4O2", "space_group": "Immm", "property": "Bader charges", "method": {"name": "r²SCAN, with Bader's analysis of the density", "program": "our DFT code", "known_error": "In our tests on over 100 crystals, our DFT code's and VASP's mean charges of an element differed by 0.01 e in the median, and by about 0.3 e at most, in perchlorates, where our DFT code's match a calculation with all the electrons."}, "notes": ["A Bader charge is not an oxidation state: in a salt it's usually smaller, and in an alloy it also counts how the atoms share the space.", "Our own script averages the atoms' charges, and gives any maximum of the density on a bond between two like atoms of a non-metal or metalloid to those atoms.", "The values leave out spin–orbit coupling.", "The remaining notes are on the crystal's structure and ground state.", "r²SCAN binds monovalent Cu in oxides too weakly against divalent Cu and the metal, by about 0.1 eV for each Cu atom in our test against measurement. So it makes Cu₂O unstable against CuO and Cu, though the real one is stable.", "r²SCAN puts Cu's and Ag's filled d levels too high, so such a compound's gap is typically 0.6 to 1.1 eV too narrow, and can close."], "values": {"mean_charges_e": {"Rb": 0.78, "Cu": 0.38, "Au": -0.8, "O": -1.33}, "mean_basin_volumes_Å3": {"Rb": 27.5, "Cu": 21.7, "Au": 45.1, "O": 17.4}}, "structure": {"cell": {"a": 5.691, "b": 9.071, "c": 16.628}, "sites": [["Rb", "2a", 0, 0, 0], ["Rb", "4h", 0, 0.2075, 0.5], ["Rb", "8l", 0, 0.2792, 0.1657], ["Cu", "2d", 0.5, 0, 0.5], ["Au", "4i", 0, 0, 0.3085], ["Au", "4j", 0.5, 0, 0.15], ["O", "4g", 0, 0.302, 0]], "relaxed_in": "r²SCAN", "starting_structure": "a calculated one, made by putting other elements into a structure from the Materials Project or the Crystallography Open Database and relaxing it with the learned potential PET-OMat"}, "ground_state": {"method": "r²SCAN", "program": "our DFT code", "energy_above_hull_meV_per_atom": 1, "magnetic_order": "none"}, "run_times": {"this_property": ["Our DFT code, r²SCAN single point with Bader charges (14 atoms, 96 k-points): 48 s on 4 vCPUs (Intel Xeon)."]}}